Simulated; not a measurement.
{"formula": "VMn6Al5", "space_group": "Immm", "property": "electric field gradients and quadrupole couplings", "method": {"name": "r²SCAN", "program": "dft", "known_error": "In our tests on 74 crystals, none a known magnet or with a U, 83 quadrupole couplings lay typically 10% from the measured ones, but small ones can be far off, and in four salts with nearly degenerate d orbitals Fe's Mössbauer splittings were mostly 1.6 to 3 times too large."}, "notes": ["The gradients are for atoms at rest. Vzz is the tensor's principal value of largest size. A coupling is the size of eQVzz/h, for the isotope's tabulated quadrupole moment Q (Stone, IAEA, INDC(NDS)-0833, 2021). A site's number counts its element's sites in the structure's order.", "The gradients are those of the magnetic state, whose order, uneven filling of the orbitals or slight distortion can give a site a gradient or an asymmetry that the structure's symmetry forbids. Where it makes a site's atoms differ, the largest is given. An NQR line leaves out the hyperfine field of that order, which would split it.", "The remaining notes are on the crystal's structure and ground state.", "r²SCAN can give a metal moments that are too large, or that the real one lacks, and can choose the wrong order.", "r²SCAN's large moments on Mn made several metals' volumes over 5% too large in our tests."], "caution": "Some of these results are doubtful; see the notes after them.", "structure": {"cell": {"a": 4.292, "b": 6.058, "c": 12.889}, "sites": [["V", "2a", 0, 0, 0], ["Mn", "4h", 0, 0.2524, 0.5], ["Mn", "8l", 0, 0.2492, 0.1669], ["Al", "2d", 0.5, 0, 0.5], ["Al", "4i", 0, 0, 0.3337], ["Al", "4j", 0.5, 0, 0.1647]], "relaxed_in": "r²SCAN", "starting_structure": "a calculated one from the Alexandria database"}, "values": {"sites": {"V": {"Vzz_1e21_V_per_m2": 0.57, "asymmetry": 0.09, "isotope": "51V", "quadrupole_coupling_size_MHz": 0.716, "highest_NQR_line_MHz": 0.153}, "Mn1": {"Vzz_1e21_V_per_m2": 1.5, "asymmetry": 0.12, "isotope": "55Mn", "quadrupole_coupling_size_MHz": 11.9, "highest_NQR_line_MHz": 3.57}, "Mn2": {"Vzz_1e21_V_per_m2": -0.95, "asymmetry": 0.25, "isotope": "55Mn", "quadrupole_coupling_size_MHz": 7.55, "highest_NQR_line_MHz": 2.24}, "Al1": {"Vzz_1e21_V_per_m2": -1.34, "asymmetry": 0.09, "Vzz_axis": "along b", "isotope": "27Al", "quadrupole_coupling_size_MHz": 4.76, "highest_NQR_line_MHz": 1.42}, "Al2": {"Vzz_1e21_V_per_m2": 0.04}, "Al3": {"Vzz_1e21_V_per_m2": 0.59, "asymmetry": 0.06, "Vzz_axis": "along b", "isotope": "27Al", "quadrupole_coupling_size_MHz": 2.11, "highest_NQR_line_MHz": 0.631}}}, "ground_state": {"method": "r²SCAN", "program": "dft", "energy_above_hull_meV_per_atom": 42, "magnetic_order": "ferrimagnetic"}, "notes_on_the_results": {"notes": ["By Löwdin's projections, Al1's p orbital along the axis of Vzz holds 1.05 electrons, and the two across it 0.84 each on average; Al2's p orbital along the axis of Vzz holds 0.86 electrons, and the two across it 0.87 each on average; Al3's p orbital along the axis of Vzz holds 0.84 electrons, and the two across it 0.94 each on average. These counts move charge from anions to cations, so they compare only between sites with like neighbours, and to about 0.03 electron. In our tests such counts followed large changes of a gradient, but not always those of about 10%.", "At V, Mn1 and Mn2, a coarser mesh of k-points may change the gradient by up to a quarter, or by 0.04 × 10²¹ V/m² where it is small.", "At Al2 the asymmetry comes out as 0.17, with Vzz along b, and 27Al's coupling and highest NQR line as 0.132 and 0.039 MHz. Only Vzz is given as a value, and it shows only that the gradient is near zero, since in a metal so small a one may be mostly the k-mesh's noise."]}, "run_times": {"this_property": ["r²SCAN single point with electric field gradients, 2 runs (12 atoms, spin-polarised): 17 s (540 k-points) and 54 s (1,125 k-points) on 16 vCPUs (AMD EPYC).", "r²SCAN single point (12 atoms, 540 k-points, spin-polarised): 26 s on 16 vCPUs (AMD EPYC).", "Together these used 26 vCPU-minutes."]}}